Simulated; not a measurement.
{"material": "amorphous ZrO₂ on 3C-SiC", "family": "amorphous insulators on silicon, germanium and other cubic channels", "design": {"channel": "3C-SiC", "host": "Zr", "guest": "Zr", "share": 0.1, "nitrogen": 0}, "what": "one periodic stack of amorphous ZrO₂ and 3C-SiC(001), with two interfaces", "formula": "Zr26C60O72Si70", "method": "A stack is periodic, with two abrupt interfaces on 3C-SiC(001), and has no native oxide, interlayer, hydrogen or fixed charge. Both of the channel's faces end in Si. The insulator has just enough extra anions to take the electrons of the faces' cut bonds. The insulator was melted and quenched between the faces by the learned potential PET-MAD, with every mass set to 25 u, under restraints that keep the channel whole, its back bonds free of anions, the anions apart and the film unpolarised. Then r²SCAN relaxed it for up to about eight steps at one k-point, with the channel's inner planes held, and lined up the two sides by the potentials at their atoms. The insulator's edges are medians over 6 cells of the glass alone, which PET-MAD quenched and r²SCAN relaxed. They are from PBE0 with 1/ε∞ of exact exchange, in one snapshot of PET-MAD's zero-point and 300 K vibrations. The channel's edges are HSE06's at r²SCAN's lattice, with the valence edge raised as spin–orbit coupling raises r²SCAN's. The code is our DFT code, but for the channel's lattice and spin–orbit shift and the glass's ε∞, which are VASP's.", "check_against_measurements": {"summary": "This method failed its check, against internal photoemission from one group on 12 channels and photoemission from seven groups on silicon. Between channels, a change in the insulator's conduction edge over the channel's valence edge was 0.68 eV off (root mean square), where 0.5 was allowed and predicting no change gives 0.70. A change of insulator was 0.69 eV off for electrons, against 0.64, and 0.87 for holes, against 0.92. Without silica, both were about twice as far off as predicting no change. Against internal photoemission, the conduction edges of insulators other than silica lay 0.5 eV too low on silicon, on average, and 0.5 eV too high on germanium. Barriers for holes were 0.7 eV too high on average, and Al₂O₃'s and HfO₂'s on silicon 0.9 to 2.3 eV too high. Nine of the alloy channels weren't compared, SiGe among them. The channel's gap, which the barrier for electrons subtracts, is unchecked, as are the density, the permittivity and the bonds.", "properties": {}}, "caveats": ["The potential feels no long-range field, and it sets where the ions near the interface end up, and so the interface's dipole. Melting eight pairs again in r²SCAN moved their mean barriers by up to 0.7 eV, and the standard errors leave that out.", "A stack has a gap if r²SCAN gives it over 0.3 eV at its one k-point. The others are averaged in, and the mean is unsound if they are the majority.", "By our own rule, a cell is partly crystallised if its cations' strongest Bragg peak is over half a perfect crystal's. Glassy ones have 0.15 to 0.4 of it, and some lie between.", "The hybrid's gaps of these glasses can miss those of real films by about 2 eV either way. Silica's is 9.9 eV against a measured 8.9 (Afanas'ev and Stesmans, 2000)."], "this_stack": {"electron_barrier_ev": 1.54, "hole_barrier_ev": 1.687, "r2scan_gap_at_one_k_point_ev": 2.623}, "mean_of_all_stacks": {"electron_barrier_ev": 1.965, "hole_barrier_ev": 1.262, "percent_with_a_gap": 100.0}, "partly_crystallised": false, "strongest_bragg_peak_of_the_cations": 0.397, "mean_atom_of_the_channel_faces": {"bonds_to_insulator_anions": 2.0, "bonds_to_insulator_cations": 0.0, "bonds_along_the_face": 0.0, "share_with_under_four_bonds": 0.0}, "largest_force_left_ev_angstrom": 0.476, "quench_ps": 13.8, "structure_from_learned_potential": {"lattice_angstrom": [[8.708, 4.354, 0.0], [-4.354, 8.708, 0.0], [0.0, 0.0, 29.16]], "sites_fractional": [["Si", 0.0192, 0.0077, 0.4428], ["Si", 0.3057, 0.1011, 0.4462], ["Si", 0.1777, 0.394, 0.4443], ["Si", 0.4673, 0.4762, 0.454], ["Si", 0.3787, 0.7824, 0.4519], ["Si", 0.7363, 0.9214, 0.4494], ["Si", 0.5986, 0.2003, 0.447], ["Si", 0.8913, 0.299, 0.4469], ["Si", 0.8128, 0.6162, 0.4507], ["Si", 0.0944, 0.7005, 0.443], ["C", 0.247, 0.2477, 0.4093], ["C", 0.3555, 0.943, 0.4134], ["C", 0.4462, 0.6404, 0.4152], ["C", 0.5431, 0.3492, 0.4116], ["C", 0.6559, 0.0527, 0.4109], ["C", 0.7543, 0.7593, 0.4123], ["C", 0.8419, 0.4553, 0.413], ["C", 0.9508, 0.1544, 0.4089], ["C", 0.0554, 0.8527, 0.4073], ["C", 0.1435, 0.5484, 0.4083], ["Si", 0.0995, 0.2004, 0.3718], ["Si", 0.2056, 0.8998, 0.3723], ["Si", 0.2988, 0.5972, 0.3733], ["Si", 0.3979, 0.2994, 0.3727], ["Si", 0.5043, 0.997, 0.3745], ["Si", 0.5998, 0.7002, 0.3762], ["Si", 0.6946, 0.4027, 0.3746], ["Si", 0.8015, 0.1017, 0.3722], ["Si", 0.901, 0.8023, 0.3722], ["Si", 0.9933, 0.4995, 0.3727], ["C", 0.15, 0.05, 0.336], ["C", 0.45, 0.15, 0.336], ["C", 0.35, 0.45, 0.336], ["C", 0.65, 0.55, 0.336], ["C", 0.55, 0.85, 0.336], ["C", 0.85, 0.95, 0.336], ["C", 0.75, 0.25, 0.336], ["C", 0.05, 0.35, 0.336], ["C", 0.95, 0.65, 0.336], ["C", 0.25, 0.75, 0.336], ["Si", 0.0, 0.0, 0.2986], ["Si", 0.3, 0.1, 0.2986], ["Si", 0.2, 0.4, 0.2986], ["Si", 0.5, 0.5, 0.2986], ["Si", 0.4, 0.8, 0.2986], ["Si", 0.7, 0.9, 0.2986], ["Si", 0.6, 0.2, 0.2986], ["Si", 0.9, 0.3, 0.2986], ["Si", 0.8, 0.6, 0.2986], ["Si", 0.1, 0.7, 0.2986], ["C", 0.25, 0.25, 0.2613], ["C", 0.35, 0.95, 0.2613], ["C", 0.45, 0.65, 0.2613], ["C", 0.55, 0.35, 0.2613], ["C", 0.65, 0.05, 0.2613], ["C", 0.75, 0.75, 0.2613], ["C", 0.85, 0.45, 0.2613], ["C", 0.95, 0.15, 0.2613], ["C", 0.05, 0.85, 0.2613], ["C", 0.15, 0.55, 0.2613], ["Si", 0.1, 0.2, 0.224], ["Si", 0.2, 0.9, 0.224], ["Si", 0.3, 0.6, 0.224], ["Si", 0.4, 0.3, 0.224], ["Si", 0.5, 1.0, 0.224], ["Si", 0.6, 0.7, 0.224], ["Si", 0.7, 0.4, 0.224], ["Si", 0.8, 0.1, 0.224], ["Si", 0.9, 0.8, 0.224], ["Si", 1.0, 0.5, 0.224], ["C", 0.15, 0.05, 0.1866], ["C", 0.45, 0.15, 0.1866], ["C", 0.35, 0.45, 0.1866], ["C", 0.65, 0.55, 0.1866], ["C", 0.55, 0.85, 0.1866], ["C", 0.85, 0.95, 0.1866], ["C", 0.75, 0.25, 0.1866], ["C", 0.05, 0.35, 0.1866], ["C", 0.95, 0.65, 0.1866], ["C", 0.25, 0.75, 0.1866], ["Si", 0.0, 0.0, 0.1493], ["Si", 0.3, 0.1, 0.1493], ["Si", 0.2, 0.4, 0.1493], ["Si", 0.5, 0.5, 0.1493], ["Si", 0.4, 0.8, 0.1493], ["Si", 0.7, 0.9, 0.1493], ["Si", 0.6, 0.2, 0.1493], ["Si", 0.9, 0.3, 0.1493], ["Si", 0.8, 0.6, 0.1493], ["Si", 0.1, 0.7, 0.1493], ["C", 0.25, 0.25, 0.112], ["C", 0.35, 0.95, 0.112], ["C", 0.45, 0.65, 0.112], ["C", 0.55, 0.35, 0.112], ["C", 0.65, 0.05, 0.112], ["C", 0.75, 0.75, 0.112], ["C", 0.85, 0.45, 0.112], ["C", 0.95, 0.15, 0.112], ["C", 0.05, 0.85, 0.112], ["C", 0.15, 0.55, 0.112], ["Si", 0.0977, 0.2011, 0.0749], ["Si", 0.2013, 0.9001, 0.0753], ["Si", 0.3033, 0.6024, 0.0734], ["Si", 0.4001, 0.3028, 0.0756], ["Si", 0.4973, 0.0021, 0.0762], ["Si", 0.5959, 0.7003, 0.0724], ["Si", 0.7031, 0.4008, 0.0723], ["Si", 0.8024, 0.0985, 0.0763], ["Si", 0.8999, 0.7994, 0.0761], ["Si", 0.9961, 0.4989, 0.0734], ["C", 0.1505, 0.0508, 0.0393], ["C", 0.4486, 0.1525, 0.0398], ["C", 0.3525, 0.4501, 0.0362], ["C", 0.6492, 0.5512, 0.0302], ["C", 0.5425, 0.8571, 0.0374], ["C", 0.8505, 0.9486, 0.0397], ["C", 0.7567, 0.2438, 0.0379], ["C", 0.0438, 0.3474, 0.0346], ["C", 0.9485, 0.6534, 0.0378], ["C", 0.2533, 0.7541, 0.0357], ["Si", 0.0056, 0.984, 0.0037], ["Si", 0.2943, 0.118, 0.0033], ["Si", 0.1974, 0.4047, 0.0015], ["Si", 0.5006, 0.4689, 0.9937], ["Si", 0.3908, 0.8341, 0.9972], ["Si", 0.6948, 0.9131, 0.0042], ["Si", 0.6048, 0.1882, 0.0052], ["Si", 0.9036, 0.2653, 0.9955], ["Si", 0.7992, 0.6372, 0.9971], ["Si", 0.1011, 0.697, 0.0013], ["O", 0.5359, 0.6806, 0.6737], ["O", 0.6957, 0.6254, 0.8628], ["O", 0.2224, 0.7497, 0.4755], ["Zr", 0.6771, 0.4497, 0.8083], ["O", 0.6572, 0.9273, 0.4976], ["O", 0.011, 0.9735, 0.6194], ["O", 0.6308, 0.3528, 0.8748], ["Zr", 0.7339, 0.2209, 0.5879], ["O", 0.4503, 0.1515, 0.4728], ["O", 0.9623, 0.1182, 0.9743], ["O", 0.4099, 0.2085, 0.8781], ["O", 0.5091, 0.8601, 0.5794], ["O", 0.1218, 0.6916, 0.5779], ["Zr", 0.9042, 0.4205, 0.6876], ["O", 0.4661, 0.4695, 0.8146], ["O", 0.4594, 0.7745, 0.8191], ["O", 0.1219, 0.3763, 0.6761], ["O", 0.8451, 0.8329, 0.6772], ["O", 0.9673, 0.54, 0.6312], ["O", 0.4476, 0.0831, 0.7997], ["O", 0.2202, 0.2527, 0.7695], ["O", 0.564, 0.3206, 0.9754], ["O", 0.8887, 0.9576, 0.4722], ["O", 0.3706, 0.4257, 0.6342], ["Zr", 0.5918, 0.1393, 0.8494], ["O", 0.5395, 0.4433, 0.5026], ["O", 0.2606, 0.7978, 0.7553], ["O", 0.9139, 0.1716, 0.5602], ["O", 0.4451, 0.5073, 0.9429], ["O", 0.6883, 0.6332, 0.7769], ["O", 0.5637, 0.9356, 0.8758], ["O", 0.5044, 0.1878, 0.5745], ["Zr", 0.1147, 0.1241, 0.58], ["O", 0.6496, 0.0518, 0.975], ["O", 0.7462, 0.2465, 0.4743], ["O", 0.7365, 0.7802, 0.9748], ["O", 0.339, 0.984, 0.9735], ["Zr", 0.3833, 0.8267, 0.8849], ["O", 0.3492, 0.5776, 0.5681], ["Zr", 0.059, 0.3762, 0.804], ["O", 0.8496, 0.3274, 0.948], ["O", 0.2471, 0.9619, 0.8647], ["O", 0.1223, 0.5762, 0.7868], ["O", 0.2486, 0.2603, 0.9743], ["Zr", 0.973, 0.7562, 0.6208], ["O", 0.034, 0.0909, 0.7109], ["O", 0.1574, 0.0575, 0.4722], ["O", 0.4226, 0.7607, 0.9496], ["Zr", 0.4621, 0.395, 0.5651], ["O", 0.1761, 0.3301, 0.5721], ["O", 0.7567, 0.0952, 0.724], ["O", 0.4504, 0.7712, 0.5016], ["O", 0.3074, 0.6249, 0.8673], ["Zr", 0.057, 0.7347, 0.7426], ["O", 0.9052, 0.6072, 0.7222], ["Zr", 0.7076, 0.7076, 0.7117], ["O", 0.44, 0.978, 0.6901], ["O", 0.3716, 0.564, 0.7283], ["Zr", 0.4391, 0.0244, 0.6164], ["O", 0.6766, 0.0582, 0.6283], ["O", 0.8125, 0.7693, 0.5807], ["O", 0.8684, 0.5864, 0.9503], ["O", 0.9322, 0.3242, 0.7516], ["O", 0.8833, 0.4305, 0.8406], ["Zr", 0.9056, 0.082, 0.7765], ["Zr", 0.2581, 0.1449, 0.8334], ["O", 0.1388, 0.7215, 0.6787], ["Zr", 0.6591, 0.8092, 0.8211], ["O", 0.7128, 0.626, 0.4939], ["Zr", 0.5545, 0.0835, 0.7391], ["Zr", 0.8636, 0.0436, 0.6655], ["Zr", 0.4901, 0.4501, 0.6878], ["Zr", 0.2079, 0.21, 0.7007], ["O", 0.0533, 0.843, 0.9751], ["O", 0.0373, 0.3464, 0.4729], ["O", 0.9636, 0.655, 0.4732], ["O", 0.9519, 0.8825, 0.7732], ["O", 0.4489, 0.2507, 0.7089], ["O", 0.1507, 0.5507, 0.9752], ["O", 0.6937, 0.4704, 0.6992], ["O", 0.2098, 0.3541, 0.8554], ["O", 0.3092, 0.4417, 0.4744], ["Zr", 0.3504, 0.7769, 0.6904], ["Zr", 0.6538, 0.7713, 0.5399], ["O", 0.7495, 0.0109, 0.8207], ["O", 0.0352, 0.1614, 0.8234], ["Zr", 0.1738, 0.4933, 0.6101], ["O", 0.8515, 0.2549, 0.6466], ["O", 0.2591, 0.9959, 0.5565], ["Zr", 0.3298, 0.6274, 0.7952], ["O", 0.6546, 0.2495, 0.7906], ["O", 0.2543, 0.1316, 0.6367], ["Zr", 0.3066, 0.7828, 0.5584], ["O", 0.3118, 0.842, 0.6272], ["Zr", 0.3966, 0.429, 0.8812], ["O", 0.624, 0.8675, 0.7503], ["O", 0.6449, 0.411, 0.5925], ["Zr", 0.7947, 0.4696, 0.9016]]}, "structure_after_r2scan": {"lattice_angstrom": [[8.708, 4.354, 0.0], [-4.354, 8.708, 0.0], [0.0, 0.0, 29.16]], "sites_fractional": [["Si", 0.0169, 0.0065, 0.4431], ["Si", 0.3047, 0.0997, 0.4465], ["Si", 0.1777, 0.3939, 0.4445], ["Si", 0.4697, 0.4756, 0.4582], ["Si", 0.374, 0.7789, 0.4531], ["Si", 0.7355, 0.9155, 0.448], ["Si", 0.5999, 0.1985, 0.4476], ["Si", 0.8926, 0.2985, 0.4458], ["Si", 0.8117, 0.6102, 0.4473], ["Si", 0.09, 0.6993, 0.4428], ["C", 0.2473, 0.2476, 0.4097], ["C", 0.3549, 0.9414, 0.4141], ["C", 0.4461, 0.6394, 0.4166], ["C", 0.5447, 0.3502, 0.4137], ["C", 0.6558, 0.0512, 0.4113], ["C", 0.755, 0.757, 0.4108], ["C", 0.8446, 0.4525, 0.4113], ["C", 0.9512, 0.1533, 0.4087], ["C", 0.0529, 0.8522, 0.4074], ["C", 0.1426, 0.5478, 0.4084], ["Si", 0.1001, 0.2003, 0.3719], ["Si", 0.2045, 0.899, 0.3728], ["Si", 0.2992, 0.5967, 0.374], ["Si", 0.3988, 0.3003, 0.3737], ["Si", 0.5034, 0.9964, 0.3749], ["Si", 0.5986, 0.6996, 0.3763], ["Si", 0.6946, 0.4019, 0.3746], ["Si", 0.8013, 0.1012, 0.3724], ["Si", 0.9009, 0.802, 0.3718], ["Si", 0.9947, 0.4991, 0.3721], ["C", 0.15, 0.05, 0.336], ["C", 0.45, 0.15, 0.336], ["C", 0.35, 0.45, 0.336], ["C", 0.65, 0.55, 0.336], ["C", 0.55, 0.85, 0.336], ["C", 0.85, 0.95, 0.336], ["C", 0.75, 0.25, 0.336], ["C", 0.05, 0.35, 0.336], ["C", 0.95, 0.65, 0.336], ["C", 0.25, 0.75, 0.336], ["Si", 0.0, 0.0, 0.2986], ["Si", 0.3, 0.1, 0.2986], ["Si", 0.2, 0.4, 0.2986], ["Si", 0.5, 0.5, 0.2986], ["Si", 0.4, 0.8, 0.2986], ["Si", 0.7, 0.9, 0.2986], ["Si", 0.6, 0.2, 0.2986], ["Si", 0.9, 0.3, 0.2986], ["Si", 0.8, 0.6, 0.2986], ["Si", 0.1, 0.7, 0.2986], ["C", 0.25, 0.25, 0.2613], ["C", 0.35, 0.95, 0.2613], ["C", 0.45, 0.65, 0.2613], ["C", 0.55, 0.35, 0.2613], ["C", 0.65, 0.05, 0.2613], ["C", 0.75, 0.75, 0.2613], ["C", 0.85, 0.45, 0.2613], ["C", 0.95, 0.15, 0.2613], ["C", 0.05, 0.85, 0.2613], ["C", 0.15, 0.55, 0.2613], ["Si", 0.1, 0.2, 0.224], ["Si", 0.2, 0.9, 0.224], ["Si", 0.3, 0.6, 0.224], ["Si", 0.4, 0.3, 0.224], ["Si", 0.5, 1.0, 0.224], ["Si", 0.6, 0.7, 0.224], ["Si", 0.7, 0.4, 0.224], ["Si", 0.8, 0.1, 0.224], ["Si", 0.9, 0.8, 0.224], ["Si", 1.0, 0.5, 0.224], ["C", 0.15, 0.05, 0.1866], ["C", 0.45, 0.15, 0.1866], ["C", 0.35, 0.45, 0.1866], ["C", 0.65, 0.55, 0.1866], ["C", 0.55, 0.85, 0.1866], ["C", 0.85, 0.95, 0.1866], ["C", 0.75, 0.25, 0.1866], ["C", 0.05, 0.35, 0.1866], ["C", 0.95, 0.65, 0.1866], ["C", 0.25, 0.75, 0.1866], ["Si", 0.0, 0.0, 0.1493], ["Si", 0.3, 0.1, 0.1493], ["Si", 0.2, 0.4, 0.1493], ["Si", 0.5, 0.5, 0.1493], ["Si", 0.4, 0.8, 0.1493], ["Si", 0.7, 0.9, 0.1493], ["Si", 0.6, 0.2, 0.1493], ["Si", 0.9, 0.3, 0.1493], ["Si", 0.8, 0.6, 0.1493], ["Si", 0.1, 0.7, 0.1493], ["C", 0.25, 0.25, 0.112], ["C", 0.35, 0.95, 0.112], ["C", 0.45, 0.65, 0.112], ["C", 0.55, 0.35, 0.112], ["C", 0.65, 0.05, 0.112], ["C", 0.75, 0.75, 0.112], ["C", 0.85, 0.45, 0.112], ["C", 0.95, 0.15, 0.112], ["C", 0.05, 0.85, 0.112], ["C", 0.15, 0.55, 0.112], ["Si", 0.0978, 0.2007, 0.0748], ["Si", 0.2015, 0.9, 0.0752], ["Si", 0.3039, 0.6018, 0.073], ["Si", 0.401, 0.3026, 0.0751], ["Si", 0.4973, 0.0005, 0.076], ["Si", 0.5967, 0.6992, 0.0721], ["Si", 0.7032, 0.3995, 0.0723], ["Si", 0.8027, 0.0976, 0.0762], ["Si", 0.9002, 0.7989, 0.0761], ["Si", 0.9967, 0.4987, 0.0735], ["C", 0.1505, 0.0502, 0.0395], ["C", 0.4489, 0.1509, 0.04], ["C", 0.355, 0.4506, 0.0351], ["C", 0.6515, 0.5491, 0.0302], ["C", 0.5426, 0.855, 0.037], ["C", 0.8508, 0.9476, 0.0398], ["C", 0.7565, 0.2424, 0.0382], ["C", 0.0445, 0.3473, 0.0348], ["C", 0.9494, 0.653, 0.0382], ["C", 0.2532, 0.7539, 0.0358], ["Si", 0.0059, 0.9837, 0.0039], ["Si", 0.2949, 0.1164, 0.0037], ["Si", 0.1984, 0.4036, 0.0015], ["Si", 0.5065, 0.4683, 0.9927], ["Si", 0.3896, 0.8324, 0.9969], ["Si", 0.6961, 0.9098, 0.0042], ["Si", 0.6051, 0.1852, 0.0055], ["Si", 0.9039, 0.2643, 0.9963], ["Si", 0.8018, 0.6339, 0.9974], ["Si", 0.101, 0.6967, 0.0017], ["O", 0.5936, 0.6637, 0.6738], ["O", 0.6983, 0.623, 0.8728], ["O", 0.2165, 0.7485, 0.4752], ["Zr", 0.7337, 0.4256, 0.7972], ["O", 0.6502, 0.8994, 0.4943], ["O", 0.0348, 0.9419, 0.6174], ["O", 0.6618, 0.3355, 0.8716], ["Zr", 0.7273, 0.237, 0.598], ["O", 0.4503, 0.1496, 0.473], ["O", 0.9631, 0.1177, 0.9746], ["O", 0.4402, 0.196, 0.8764], ["O", 0.5252, 0.8524, 0.5786], ["O", 0.1295, 0.6856, 0.581], ["Zr", 0.9237, 0.409, 0.6935], ["O", 0.5206, 0.4565, 0.8097], ["O", 0.4934, 0.7573, 0.8173], ["O", 0.1304, 0.3996, 0.6848], ["O", 0.8584, 0.8312, 0.6732], ["O", 0.9668, 0.5291, 0.6312], ["O", 0.4841, 0.0774, 0.7979], ["O", 0.2506, 0.2431, 0.765], ["O", 0.5623, 0.3155, 0.9755], ["O", 0.8837, 0.9606, 0.4724], ["O", 0.3624, 0.3987, 0.6498], ["Zr", 0.6219, 0.1209, 0.8517], ["O", 0.5226, 0.438, 0.5108], ["O", 0.3044, 0.7799, 0.7505], ["O", 0.9296, 0.1728, 0.5937], ["O", 0.4718, 0.508, 0.9397], ["O", 0.7727, 0.6369, 0.7875], ["O", 0.5792, 0.9243, 0.8773], ["O", 0.5217, 0.1865, 0.5781], ["Zr", 0.1463, 0.1161, 0.5926], ["O", 0.651, 0.049, 0.9755], ["O", 0.7493, 0.2473, 0.4744], ["O", 0.7382, 0.7767, 0.9751], ["O", 0.3398, 0.9829, 0.9741], ["Zr", 0.4025, 0.8081, 0.8822], ["O", 0.3635, 0.5777, 0.5843], ["Zr", 0.0892, 0.3709, 0.8072], ["O", 0.8487, 0.3253, 0.949], ["O", 0.2755, 0.948, 0.8587], ["O", 0.1617, 0.5629, 0.7834], ["O", 0.2488, 0.2584, 0.9749], ["Zr", 0.9562, 0.7419, 0.6158], ["O", 0.0632, 0.1393, 0.688], ["O", 0.1563, 0.0555, 0.4719], ["O", 0.4151, 0.7566, 0.949], ["Zr", 0.4294, 0.3813, 0.5703], ["O", 0.2149, 0.3257, 0.5802], ["O", 0.7994, 0.0741, 0.7233], ["O", 0.4383, 0.7555, 0.5043], ["O", 0.3434, 0.6038, 0.8625], ["Zr", 0.1017, 0.721, 0.7396], ["O", 0.9393, 0.6085, 0.7178], ["Zr", 0.7473, 0.7092, 0.7193], ["O", 0.4919, 0.9507, 0.6903], ["O", 0.4249, 0.5493, 0.7247], ["Zr", 0.4782, 0.0105, 0.6199], ["O", 0.6913, 0.0577, 0.6303], ["O", 0.8118, 0.7483, 0.5715], ["O", 0.876, 0.582, 0.9516], ["O", 0.937, 0.3318, 0.7596], ["O", 0.9163, 0.434, 0.8427], ["Zr", 0.916, 0.0677, 0.7832], ["Zr", 0.2924, 0.1338, 0.8293], ["O", 0.1911, 0.6725, 0.6767], ["Zr", 0.6927, 0.7889, 0.8292], ["O", 0.6994, 0.5994, 0.4869], ["Zr", 0.5944, 0.0694, 0.7374], ["Zr", 0.8976, 0.0477, 0.6603], ["Zr", 0.5515, 0.4348, 0.6801], ["Zr", 0.2614, 0.2447, 0.6963], ["O", 0.0529, 0.8424, 0.9755], ["O", 0.0365, 0.3457, 0.4729], ["O", 0.9571, 0.6538, 0.4724], ["O", 0.0047, 0.8905, 0.7624], ["O", 0.4998, 0.2381, 0.7067], ["O", 0.1526, 0.5507, 0.9757], ["O", 0.7136, 0.4644, 0.7258], ["O", 0.2517, 0.3454, 0.8505], ["O", 0.3066, 0.4421, 0.4754], ["Zr", 0.3978, 0.75, 0.6884], ["Zr", 0.6424, 0.7425, 0.5354], ["O", 0.7991, 0.9811, 0.8323], ["O", 0.0685, 0.1565, 0.821], ["Zr", 0.1828, 0.5098, 0.6236], ["O", 0.7911, 0.2851, 0.661], ["O", 0.2645, 0.9906, 0.5577], ["Zr", 0.3759, 0.6053, 0.7906], ["O", 0.7163, 0.2063, 0.7936], ["O", 0.2981, 0.1169, 0.6408], ["Zr", 0.3079, 0.7834, 0.5635], ["O", 0.336, 0.8403, 0.6304], ["Zr", 0.4455, 0.4181, 0.8778], ["O", 0.6669, 0.8614, 0.7571], ["O", 0.6099, 0.4171, 0.6099], ["Zr", 0.808, 0.4673, 0.9013]]}, "definitions": "The barrier for holes is the channel's valence edge less the insulator's, and that for electrons is the insulator's conduction edge less the channel's. By our own rule, the glass's valence edge passes over one filled level for every 20 anions, which in oxides usually puts it 0.2 to 0.7 eV under the highest, and with nitrogen can put it further. Its conduction edge passes over up to as many empty levels that are spread over fewer than ten atoms.", "run_times": ["r²SCAN and HSE06 on the channel's crystal in our DFT code (8 atoms): 9 s on 16 vCPUs (AMD EPYC).", "melt, quench and vibrations of the glass with PET-MAD, 6 runs (99 atoms): 888 to 1,535 s each on 4 vCPUs (AMD EPYC, Intel Xeon).", "r²SCAN relaxation of the glass in our DFT code, 6 runs (99 atoms): 70 to 394 s each on 16 vCPUs (AMD EPYC, Intel Xeon).", "levels of the glass in our DFT code, once with HSE06 and twice with dielectric-dependent PBE0, 6 runs (99 atoms): 195 to 486 s each on 16 vCPUs (AMD EPYC, Intel Xeon).", "melt and quench of the insulator on the channel with PET-MAD, 10 runs (228 atoms): 1,107 to 1,893 s each on 16 vCPUs (AMD EPYC).", "r²SCAN relaxation of the stack in our DFT code, 10 runs (228 atoms): 96 to 361 s each on 16 vCPUs (AMD EPYC, Intel Xeon)."]}